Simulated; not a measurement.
{"formula": "Ag3SF6", "space_group": "Cmc2_1", "property": "a calculation that gave no result", "of": {"calculation": "the study of a defect", "settings": {"put": "vacancy", "on": "S", "light": true}}, "method": {"name": "the study of a defect, for the crystal as relaxed in r²SCAN+rVV10", "program": "dft"}, "notes": ["The remaining notes are on the crystal's structure and ground state.", "r²SCAN+rVV10 puts Cu's and Ag's filled d levels too high, so such a compound's gap is typically 1 to 2 eV too narrow, and can close."], "structure": {"cell": {"a": 8.287, "b": 16.751, "c": 4.164}, "sites": [["Ag", "4a", 0, 0.0611, 0], ["Ag", "8b", 0.2245, 0.0601, 0.4992], ["S", "4a", 0, 0.3066, 0.6882], ["F", "4a", 0, 0.2176, 0.5127], ["F", "4a", 0, 0.4003, 0.9349], ["F", "8b", 0.1384, 0.2782, 0.9155], ["F", "8b", 0.2466, 0.3752, 0.488]], "relaxed_in": "r²SCAN+rVV10", "starting_structure": "a calculated one from the Alexandria database"}, "ground_state": {"method": "r²SCAN+rVV10", "program": "dft", "energy_above_hull_meV_per_atom": 135, "magnetic_order": "none"}, "notes_on_the_results": {"notes": ["The crystal has no gap in HSE06, so its defects have no levels."]}, "run_times": {"this_calculation": ["r²SCAN single point (20 atoms, 32 k-points): 12 s on 4 vCPUs (AMD EPYC).", "r²SCAN single point (20 atoms, 288 k-points): 19 s on 16 vCPUs (AMD EPYC).", "r²SCAN single point with band energies, 3 runs (20 atoms, 168 k-points): from 28 s (bands at 24 k-points) to 49 s (bands at 453 k-points) on 16 vCPUs, summing to 1.8 min.", "HSE06 single point with band energies (20 atoms, 60 k-points, bands at 5 k-points): 3.6 min on 16 vCPUs (AMD EPYC).", "HSE06 single point (20 atoms, 60 k-points): 2.4 min on 16 vCPUs (AMD EPYC).", "Together these used 2.2 vCPU-hours."]}}